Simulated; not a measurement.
{"formula": "SbO2F", "space_group": "Cc", "property": "point defect", "of": {"defect": "Mo on Sb's site"}, "method": {"name": "HSE06 supercell at one k-point, with the atoms held where r²SCAN left them after a search in PBEsol, and corrected for its size", "program": "VASP 6.6.1, with our DFT code for the band gap and the permittivities, and pydefect 0.10.1 for the correction"}, "notes": ["Charges from +1 to −1 were calculated, in a supercell of 64 atoms whose images lie 10.1 Å apart. There, at one mean-value k-point, away from Γ, VASP relaxed ten defect structures with PBEsol, and then, with r²SCAN, the best at each charge that the defect held. A relaxation stops, often at its first step in the second functional, once it is predicted to gain under 4 meV more in the first or 8 meV in the second, and that gain is counted. One that runs out of steps may have up to 50 meV left. The size correction (after Kumagai and Oba) uses a static permittivity of 8.8 to 14.1 by axis.", "Only the nearest neighbours are listed, so longer bonds may be left out.", "The remaining notes are on the crystal's structure and ground state.", "The gap in r²SCAN is typically 20 to 30% too narrow, by our tests."], "caution": "Some of these results are doubtful; see the notes after them.", "structure": {"cell": {"a": 8.618, "b": 5.17, "c": 5.468, "beta": 124.58}, "sites": [["Sb", "4a", 0, 0.2185, 0], ["O", "4a", 0.0665, 0.0781, 0.7489], ["O", "4a", 0.2403, 0.3804, 0.2622], ["F", "4a", 0.4315, 0.0559, 0.7495]], "relaxed_in": "r²SCAN", "starting_structure": "a calculated one from the Materials Project"}, "values": {"host_band_gap_eV": 3.23, "stable_charges": [1, 0], "further_charges_may_be_stable": true, "transition_levels": [{"charges": "+1/0", "above_valence_band_eV": null, "below_conduction_band_eV": null}]}, "ground_state": {"method": "r²SCAN", "program": "our DFT code", "energy_above_hull_meV_per_atom": 24, "magnetic_order": "none"}, "notes_on_the_results": {"notes": ["VASP then ran HSE06 on two of the defect's structures and on the perfect cell, with the atoms held. Those are the states that were stable in r²SCAN or might become so, with any other spin that lay lowest in PBEsol but that neither of the two could hold, and the hybrid hasn't tested any other charge. The valence-band top is the perfect cell's highest level, moved by r²SCAN's step from its k-point to the true top, and the gap of 3.2 eV is HSE06's by our DFT code. These values leave out spin–orbit coupling, which hardly changes the ground state's gap.", "As the Fermi level rises through the gap, the defect's charge goes from +1 to 0. (+1/0) isn't settled: at a charge of 0, the study in r²SCAN, with self-interaction taken out, traps its electron, and the hybrid binds it less than that study does, and by under 0.6 eV if at all, on a structure from that study. It isn't known whether the defect can turn negative.", "Counting from the valence-band top, the study from r²SCAN's energies, in the same gap, has (+1/0) at 2.73 eV. That study's energy at a charge of 0 isn't plain r²SCAN's, whose self-interaction tends to spread a carrier. The trapped electron's energy is taken from its orbital, as calculated in the same structure without that carrier.", "At a charge of +1, it has 4 O at 1.76 to 1.85 Å and 2 F at 2.19 Å, where Sb had 4 O at 1.91 Å and 2 F at 2.09 to 2.12 Å.", "At a charge of +1, HSE06 leaves a force of 0.8 eV/Å, net of any in the perfect cell, on an atom, so that state might gain up to some tenths of an eV by relaxing. With self-interaction taken out, the study in r²SCAN traps an electron 0.50 eV from the conduction-band bottom, at a charge of 0. Methods can differ by half an eV or more on such a carrier, even on one structure.", "Where Mo has a partly filled d or f shell, its levels are less sure, since its structures and spins come from semilocal functionals, and a hybrid too can misplace such a shell. At a charge of −1 the extra electrons spread widely from each of the search's usual starting structures that settled in PBEsol, whose conduction band lies too low. So four distorted starting structures were relaxed again at a k-point where that band lies 0.60 eV higher. None gave a settled structure with those electrons localised in the gap. A DX centre isn't ruled out.", "These further numbers aren't settled. A state at a charge of 0 isn't counted, since a carrier is bound less than in r²SCAN with its self-interaction taken out. If it is counted, then by HSE06's own states, at +1 and 0, (+1/0) lies 0.10 eV below the conduction-band bottom.", "No starting structure put a second electron into the first one's distortion, so a state with two may lie lower than any here, which would deepen its level or add one.", "HSE06 often makes so wide a gap too narrow, by a few tenths of an eV or, in the widest, by over 2 eV, so levels may lie further from one edge or both than is given, and one just inside the true gap may be missed.", "The remaining notes are on the crystal's structure and ground state.", "The crystal lies 24 meV per atom above another structure of this formula, one from our own calculations in space group P2_1/c, whose strongest bonds, judged by their lengths, form layers."], "on_the_method": {"known_error": "Twenty donors' levels were 0.13 eV from measured ones on average, but the eight deeper than 0.1 eV were 0.3 off and the worst 1.2."}}, "run_times": {"this_property": ["Our DFT code, r²SCAN single point (8 atoms, 100 k-points): 8 s on 4 vCPUs (Intel Xeon 6975P-C).", "Our DFT code, HSE06 single point with band energies (8 atoms, 100 k-points, bands at 2 k-points): 24 s on 16 vCPUs (Intel Xeon).", "Our DFT code, r²SCAN single point with band energies (8 atoms, 196 k-points, bands at 4 k-points): 11 s on 4 vCPUs (Intel Xeon).", "Our DFT code, r²SCAN DFPT Γ-point phonons, permittivity and Born charges with their ground state (8 atoms, 144 k-points, further k-points of its own for the field's response): 36 s on 16 vCPUs (Intel Xeon).", "pydefect, finite-size charge corrections, 18 runs: 2 to 4 s each on 4 vCPUs, summing to 48 s.", "Its runs, timed or not, include those on the perfect crystal, and the semilocal search for the defect's structures."]}}